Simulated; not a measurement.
{"formula": "In2Sn2S5", "space_group": "C2/m", "property": "refractive index and optical absorption", "method": {"name": "r²SCAN+rVV10 by independent particles, moved to HSE06's gap, without excitons, local fields, phonons or spin–orbit coupling", "program": "dft", "known_error": "In our tests on 54 crystals with direct gaps over 1.2 eV, it missed the refractive index measured below the gap by 3% on average, while Abbe numbers were about a quarter too high, and absorption near the edge was often only half the measured."}, "notes": ["Local fields would lower the index and the absorption most for light polarised perpendicular to its layers. In our tests on four layered semiconductors, that index less the one within the layers was 0.2 to 0.6 too high, so a large birefringence may be half the real one, and a small one many times too small or of the wrong sign."], "caution": "The crystal's structure or ground state is in some doubt; see the notes after the results.", "values": {"refractive_index_at_long_wavelengths": 3.15, "electronic_permittivity": 9.89, "refractive_index_at_589_nm": 3.41, "refractive_index_at_589_nm_by_polarisation": {"perpendicular to the bc plane": 3.21, "along b": 3.4, "along c": 3.65}, "birefringence_at_long_wavelengths": 0.457, "birefringence_at_589_nm": 0.441, "abbe_number": null, "onset_of_direct_absorption_at_1_per_μm_eV": 0.68, "onset_above_band_gap_eV": 0.07, "onset_of_direct_absorption_at_10_per_μm_eV": 1.96, "direct_absorption_at_589_nm_per_μm": 11, "efficiency_of_an_ideal_solar_cell_0.5_μm_thick_by_direct_absorption_percent": 17.6}, "structure": {"cell": {"a": 17.061, "b": 4.065, "c": 6.538, "beta": 96.12}, "sites": [["In", "4i", 0.1412, 0, 0.8843], ["Sn", "4i", 0.441, 0, 0.672], ["S", "2a", 0, 0, 0], ["S", "4i", 0.1431, 0, 0.516], ["S", "4i", 0.3213, 0, 0.9053]], "relaxed_in": "r²SCAN+rVV10", "starting_structure": "a calculated one from the Alexandria database"}, "ground_state": {"method": "r²SCAN+rVV10", "program": "dft", "energy_above_hull_meV_per_atom": 85, "magnetic_order": "none"}, "notes_on_the_results": {"notes": ["Every transition is moved up by 0.30 eV, which makes the least direct gap 0.61 eV, as in HSE06. That is also its band gap.", "The transition across r²SCAN+rVV10's least direct gap, at Γ, is weak: its Kane energy 2|p|²/m is 0.99 eV, as a mean over polarisations. The first transition at that point whose mean Kane energy is 1 eV or more lies 0.60 eV higher.", "Some polarisation reaches 1 per μm at 0.62 eV, and at 1.20 eV all of them do, a spread of 0.58 eV. The first polarisation lies at 15° from a and the last along b, 90° apart.", "Up to 8 eV, the mean ε₂, smoothed by 0.1 eV, has a peak of 14 at 4.2 eV.", "Light of 589 nm lies above the direct gap, so the index there is the real part of a complex one, which we haven't tested and which can change fast with the wavelength. The mean index doesn't rise from 656 nm to 486, where it is 3.47 and 3.37, so it has no Abbe number.", "Sunlight (AM1.5G) offers 61.8 mA/cm² above the band gap of 0.61 eV, of which a film 500 nm thick on a mirror, with no reflection at its front, absorbs 56.2. With only the radiative loss of a perfect absorber with that gap, a film's efficiency would be 17.6%.", "The onsets share the error of HSE06's gap. In our tests on 27 semiconductors to which it gave under 1 eV, HSE06 missed the measured gap by 0.2 eV on average.", "The remaining notes are on the crystal's structure and ground state.", "In r²SCAN+rVV10, a gap as narrow as this crystal's is often half the real one, or less."]}, "run_times": {"this_property": ["HSE06 single point with band energies, 2 runs (9 atoms, 80 k-points): 28 s (bands at 5 k-points) and 34 s (bands at 3 k-points) on 16 vCPUs (AMD EPYC).", "r²SCAN+rVV10 single point with independent-particle optics (9 atoms, 144 k-points, 72-point k-mesh for the optics, 84 bands, k·p interpolation between the k-points): 39 s on 4 vCPUs (AMD EPYC).", "r²SCAN+rVV10 single point with independent-particle optics (9 atoms, 144 k-points, 1 k-point for the optics, 12 empty bands): 31 s on 4 vCPUs (AMD EPYC).", "Together these used 21 vCPU-minutes."]}}